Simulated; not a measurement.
{"formula": "CsTlMnBr4", "space_group": "P2_1/m", "property": "magnetic ground state among collinear orders", "method": {"name": "r²SCAN+U+rVV10 (U = 1.7 eV on Mn)", "program": "dft", "known_error": "On oxides and halides with a U in our tests, it told rightly whether a magnet has a net moment or is an antiferromagnet in 158 of 184, missed measured ordered moments by 0.3 μB on average, and gave an order to 10 of 11 that really have none. Its competing phases and elements may have used any of our builds. Put on one zero, their energies agreed within 0.13 meV per atom in nine of ten, but about one magnetic run in fifty ended in another state."}, "notes": ["The moments are spins alone, and a site's is that within a sphere whose radius is about 0.4 of its atom's shortest bond.", "A label such as Br3 counts that element's sites, in the structure's order.", "The values with spin–orbit coupling rest on a further run, with no atom moved and the spins started along c. All the others leave it out.", "In our tests on five chlorides and bromides, the gap in r²SCAN with a U was up to 1.5 eV too narrow.", "With spin–orbit coupling a gap in r²SCAN+U+rVV10 is usually too narrow, so it needn't be nearer the real one than the gap without."], "caution": "Some of these results are doubtful; see the notes after them.", "values": {"magnetic_order": "antiferromagnetic", "kind_of_order_is_decided_in_this_method": true, "net_moment_μB_per_formula_unit": 0.0, "site_moments_μB": {"Mn": [4.38, -4.38], "Br3": [0.03, -0.03]}, "with_spin_orbit": {"sizes_of_spin_moments_μB": {"Mn": 4.38}}, "without_it_on_the_same_k_points": {"sizes_of_spin_moments_μB": {"Mn": 4.38}}, "list_of_orders": [{"order": "the ground state's order (spins opposed in all of the Mn–Mn pairs at 6.04 Å, none at 6.69 Å and all at 6.82 Å)", "energy_meV_per_magnetic_atom": -1.2}, {"order": "spins opposed in half of the Mn–Mn pairs at 6.04 Å, none at 6.69 Å and half at 6.82 Å", "energy_meV_per_magnetic_atom": -1.1}, {"order": "spins opposed in half of the Mn–Mn pairs at 6.04 Å, all at 6.69 Å and half at 6.82 Å", "energy_meV_per_magnetic_atom": -1.1}, {"order": "spins opposed in none of the Mn–Mn pairs at 6.04 Å, all at 6.69 Å and all at 6.82 Å", "energy_meV_per_magnetic_atom": -1.0}, {"order": "parallel spins", "energy_meV_per_magnetic_atom": 0}]}, "structure": {"cell": {"a": 6.689, "b": 7.555, "c": 10.518, "beta": 113.39}, "sites": [["Cs", "2e", 0.1831, 0.25, 0.4119], ["Tl", "2e", 0.3188, 0.25, 0.9743], ["Mn", "2e", 0.6823, 0.25, 0.7939], ["Br", "2e", 0.8903, 0.25, 0.0513], ["Br", "2e", 0.8933, 0.25, 0.6466], ["Br", "4f", 0.4397, 0.5148, 0.7358]], "relaxed_in": "r²SCAN+U+rVV10 (U = 1.7 eV on Mn)", "starting_structure": "a calculated one from the Alexandria database"}, "ground_state": {"method": "r²SCAN+U+rVV10", "program": "dft", "energy_above_hull_meV_per_atom": 45}, "notes_on_the_results": {"notes": ["By their coarse meshes of k-points, the list's energies can be several meV off.", "Spins are opposed in all of the Mn–Mn pairs at 6.04 Å and in none at 6.69 Å. The spins form alternating (001) layers, 4.0 to 5.7 Å apart. With its spins parallel, the net moment is 5.00 μB per formula unit, which counts the spin outside the spheres too.", "This is the lowest state found from 15 collinear starts. The list's distances and energies, per Mn, are from rougher runs with fewer k-points, on the structure relaxed from parallel spins. With the full k-points, and relaxed only where that promised a gain, this state lies 1.2 meV per Mn below parallel spins. Relaxing this order promised next to no gain, so its structure is the one to which the parallel start relaxed. The list leaves out further states, from −0.9 up."]}}